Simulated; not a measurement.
{"formula": "Tl3YSn2Se6", "space_group": "C2/m", "property": "plasma frequency and Fermi velocity", "method": {"name": "r²SCAN+rVV10", "program": "The DFT code and BoltzTraP2 26.3.1", "known_error": "In our tests on 28 metals, its plasma frequencies missed the measured ones by 13% in the median and were mostly too high, most of all in the magnets Fe and FeSn, at 1.7 and 2.6 times the measured."}, "notes": ["BoltzTraP2 interpolated the bands from 185 irreducible k-points. The sums over the Fermi surface are at 300 K, without spin–orbit coupling. The plasma frequency is Drude's, unscreened. All electrons are taken to have one mean free path λ, which isn't calculated. Correlations that make electrons heavier are left out."], "structure": {"cell": {"a": 7.084, "b": 12.354, "c": 8.016, "beta": 107.32}, "sites": [["Tl", "2a", 0, 0, 0], ["Tl", "4g", 0, 0.3345, 0], ["Y", "2d", 0, 0.5, 0.5], ["Sn", "4h", 0, 0.1671, 0.5], ["Se", "4i", 0.2319, 0, 0.7047], ["Se", "8j", 0.2385, 0.3329, 0.7094]], "relaxed_in": "r²SCAN+rVV10", "starting_structure": "a calculated one from the Alexandria database"}, "values": {"plasma_frequency_eV": 2.04, "rms_fermi_velocity_1e5_m_per_s": 2.97, "resistivity_times_mean_free_path_1e-16_ohm_m2": 37.7, "lowest_plasma_frequency_eV": 1.67, "highest_plasma_frequency_eV": 2.47, "resistivity_times_mean_free_path_along_best_axis_1e-16_ohm_m2": 25.5, "resistivity_times_mean_free_path_along_worst_axis_1e-16_ohm_m2": 50.9}, "ground_state": {"method": "r²SCAN+rVV10", "program": "dft", "energy_above_hull_meV_per_atom": 40, "magnetic_order": "none"}, "notes_on_the_results": {"notes": ["The plasma frequency is 2.47 eV at 11° from [10−1], 1.89 along b and 1.67 at 3° from [101], with a root mean square of 2.04. On their own k-mesh, these sums have 0.50 states per eV and atom at the Fermi level.", "The resistivity times λ is 25.5 × 10⁻¹⁶ Ω m² at 11° from [10−1], 48.2 along b and 50.9 at 3° from [101], with a harmonic mean of 37.7."]}, "run_times": {"this_property": ["r²SCAN+rVV10 single point with band energies, 3 runs (12 atoms, 180 k-points): from 28 s (bands at 185 k-points) to 43 s (bands at 320 k-points) on 16 vCPUs (Intel Xeon), summing to 1.8 min.", "BoltzTraP2, band interpolation and Boltzmann transport, 2 runs (12 atoms, 3 bands): 2 s (77 irreducible k-points) and 2 s (185 irreducible k-points) on 4 vCPUs (Intel Xeon).", "Together these used 29 vCPU-minutes."]}}